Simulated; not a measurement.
{"series": "A molecule breaks one of its bonds on a bare surface (the surface: bare monoclinic ZrO₂(001))", "what_changes": "the etchant", "about": "These values are gathered from the members' own records, and the series may have further members that aren't given here. A pair of members is compared in the methods that have both. The methods disagree on it if two put it in opposite orders, each by more than any stated margin, and it's otherwise too close to tell if one is within that margin. Signs are counted likewise. A percentage is null where the mean size is within the margin. Agreement between methods doesn't show that they're right.", "quantities": [{"quantity": "the barrier from the lowest earlier minimum on the surface to the saddle, in eV", "methods_and_checks": ["Plane-wave PAW DFT on slabs in the DFT code, with no zero-point terms. A learned potential proposed the structures, r²SCAN+rVV10 converged them, and any other method is a single point on those. This sort of step hasn't been checked against measurements. Where 17 saddles from the same search were set against experiments, mostly for small molecules on silicon and metals, r²SCAN+rVV10's energy from the gas was off by 0.38 eV on average (70% of their mean size), and too low in 16. RPBE has no dispersion term, so can put a state that dispersion binds, as it does a large adsorbed molecule, far too high. The methods' agreement is therefore also counted without it."], "members": [{"member": "Br₂", "note": "Its own record lists a doubt. Its saddle is very loose, or another motion's. Its path starts after some of the surface's atoms have changed their bonds, whose barrier wasn't calculated.", "r²SCAN+rVV10": 0.46, "HSE06-D3(BJ)": 0.33, "rev-vdW-DF2": 0.5, "RPBE": 0.41, "ωB97M-V": 0.17}, {"member": "CCl₄", "note": "Its own record lists a doubt. Its saddle is very loose, or another motion's. Its path leads to CCl₃ (near the surface, with no covalent bond to it) + Cl (on 2 Zr), in a form 3.92 eV above the lowest product found in r²SCAN+rVV10. The barrier to that one wasn't calculated.", "r²SCAN+rVV10": 0.65, "HSE06-D3(BJ)": 0.93, "rev-vdW-DF2": 0.62, "RPBE": 0.84}, {"member": "CF₃I", "note": "By intermediate 1, before the gas splits, the slab's own bonds have changed (Zr87–O92 formed, and Zr85–O92 parted). That is one of the two moves that lead to a lower form of the slab, though in r²SCAN+rVV10 it costs 0.1 to 0.2 eV by itself. At the saddle O92–C97 is 2.04 Å and the angle O92–C97–I101 is 164°, so O92 attacks from behind the bond. ", "r²SCAN+rVV10": 1.4, "HSE06-D3(BJ)": 1.53, "rev-vdW-DF2": 1.54, "RPBE": 2.07, "ωB97M-V": 1.6}, {"member": "CHF₃", "note": "Its own record lists a doubt. At its highest saddle the molecule is also losing an H, so that isn't the saddle of the named bond's plain splitting. Its path leads to CF₂ (near the surface, with no covalent bond to it) + F (on 2 Zr) + H (on 1 O), in a form 3.09 eV above the lowest product found in r²SCAN+rVV10. The barrier to that one wasn't calculated.", "r²SCAN+rVV10": 0.74, "HSE06-D3(BJ)": 0.86, "rev-vdW-DF2": 0.71, "RPBE": 0.86, "ωB97M-V": 0.82}, {"member": "CH₂F₂", "note": "Its own record lists a doubt. By intermediate 1, before the gas splits, the slab's own bonds have changed (Zr87–O92 formed, and Zr85–O92 parted). That is one of the two moves that lead to a lower form of the slab, though in r²SCAN+rVV10 it costs 0.1 to 0.2 eV by itself. The highest saddle comes before the splitting's own, which lies at -0.35 eV in r²SCAN+rVV10. The barrier counts from after the slab's change. At saddle 2 O92–C97 is 2.01 Å and the angle O92–C97–F100 is 168°, so O92 attacks from behind the bond. ", "r²SCAN+rVV10": 0.7, "HSE06-D3(BJ)": 0.9, "rev-vdW-DF2": 0.73, "RPBE": 1.13, "ωB97M-V": 0.86}, {"member": "CH₃Cl", "note": "By intermediate 1, before the gas splits, the slab's own bonds have changed (Zr87–O92 formed, and Zr85–O92 parted). That is one of the two moves that lead to a lower form of the slab, though in r²SCAN+rVV10 it costs 0.1 to 0.2 eV by itself. The barrier counts from after the slab's change. At the saddle O92–C97 is 2.08 Å and the angle O92–C97–Cl101 is 175°, so O92 attacks from behind the bond. ", "r²SCAN+rVV10": 0.69, "HSE06-D3(BJ)": 0.84, "rev-vdW-DF2": 0.73, "RPBE": 1.07, "ωB97M-V": 0.88}, {"member": "COF₂", "note": "A path with no barrier was found. Its path starts after some of the surface's atoms have changed their bonds, whose barrier wasn't calculated."}, {"member": "ClF₃", "note": "A path with no barrier was found."}, {"member": "F₂", "note": "A path with no barrier was found."}, {"member": "NF₃", "note": "Its path leads to F (on 2 Zr) + NF₂ (near the surface, with no covalent bond to it), in a form 2.59 eV above the lowest product found in r²SCAN+rVV10. The barrier to that one wasn't calculated.", "r²SCAN+rVV10": 0.15, "HSE06-D3(BJ)": 0.51, "rev-vdW-DF2": 0.07, "RPBE": 0.2}, {"member": "PF₃", "r²SCAN+rVV10": 0.04, "HSE06-D3(BJ)": 0.04, "rev-vdW-DF2": 0.08, "RPBE": 0.16, "ωB97M-V": 0.07}, {"member": "SF₄", "note": "A path with no barrier was found."}, {"member": "SF₆", "note": "Its own record lists a doubt.", "r²SCAN+rVV10": 1.17, "HSE06-D3(BJ)": 1.56, "rev-vdW-DF2": 0.9, "RPBE": 0.94}, {"member": "SOCl₂", "note": "A path with no barrier was found."}], "agreement": {"margin": 0.03, "all methods but RPBE": {"on_each_member's_sign": {"agree": 9, "disagree": 0}, "on_each_pair's_order": {"agree": 27, "disagree": 5, "too_close_to_tell": 4}}, "all methods": {"on_each_member's_sign": {"agree": 9, "disagree": 0}, "on_each_pair's_order": {"agree": 25, "disagree": 7, "too_close_to_tell": 4}}, "HSE06-D3(BJ) against r²SCAN+rVV10": {"on_each_member's_sign": {"agree": 9, "disagree": 0}, "on_each_pair's_order": {"agree": 28, "disagree": 4, "too_close_to_tell": 4}, "mean_difference": 0.167, "mean_absolute_difference_as_percent_of_the_mean_size": 29.3, "mean_absolute_difference_in_changes_between_members_as_percent_of_their_mean_size": 39.0}, "rev-vdW-DF2 against r²SCAN+rVV10": {"on_each_member's_sign": {"agree": 9, "disagree": 0}, "on_each_pair's_order": {"agree": 32, "disagree": 0, "too_close_to_tell": 4}, "mean_difference": -0.0133, "mean_absolute_difference_as_percent_of_the_mean_size": 11.7, "mean_absolute_difference_in_changes_between_members_as_percent_of_their_mean_size": 24.3}, "ωB97M-V against r²SCAN+rVV10": {"on_each_member's_sign": {"agree": 6, "disagree": 0}, "on_each_pair's_order": {"agree": 12, "disagree": 2, "too_close_to_tell": 1}, "mean_difference": 0.0617, "mean_absolute_difference_as_percent_of_the_mean_size": 23.6, "mean_absolute_difference_in_changes_between_members_as_percent_of_their_mean_size": 39.3}, "RPBE against r²SCAN+rVV10": {"on_each_member's_sign": {"agree": 9, "disagree": 0}, "on_each_pair's_order": {"agree": 30, "disagree": 4, "too_close_to_tell": 2}, "mean_difference": 0.187, "mean_absolute_difference_as_percent_of_the_mean_size": 37.3, "mean_absolute_difference_in_changes_between_members_as_percent_of_their_mean_size": 63.3}}}, {"quantity": "the largest rise on the whole way from the reactants to the products, any desorption included, in eV", "methods_and_checks": ["Plane-wave PAW DFT on slabs in the DFT code, with no zero-point terms. A learned potential proposed the structures, r²SCAN+rVV10 converged them, and any other method is a single point on those. This sort of step hasn't been checked against measurements. Where 17 saddles from the same search were set against experiments, mostly for small molecules on silicon and metals, r²SCAN+rVV10's energy from the gas was off by 0.38 eV on average (70% of their mean size), and too low in 16. RPBE has no dispersion term, so can put a state that dispersion binds, as it does a large adsorbed molecule, far too high. The methods' agreement is therefore also counted without it."], "members": [{"member": "Br₂", "note": "Its own record lists a doubt. Its saddle is very loose, or another motion's. Its path starts after some of the surface's atoms have changed their bonds, whose barrier wasn't calculated.", "r²SCAN+rVV10": 0.46, "HSE06-D3(BJ)": 0.33, "rev-vdW-DF2": 0.5, "RPBE": 0.41, "ωB97M-V": 0.17}, {"member": "CCl₄", "note": "Its own record lists a doubt. Its saddle is very loose, or another motion's. Its path leads to CCl₃ (near the surface, with no covalent bond to it) + Cl (on 2 Zr), in a form 3.92 eV above the lowest product found in r²SCAN+rVV10. The barrier to that one wasn't calculated.", "r²SCAN+rVV10": 0.65, "HSE06-D3(BJ)": 0.93, "rev-vdW-DF2": 0.62, "RPBE": 1.21}, {"member": "CF₃I", "note": "By intermediate 1, before the gas splits, the slab's own bonds have changed (Zr87–O92 formed, and Zr85–O92 parted). That is one of the two moves that lead to a lower form of the slab, though in r²SCAN+rVV10 it costs 0.1 to 0.2 eV by itself. At the saddle O92–C97 is 2.04 Å and the angle O92–C97–I101 is 164°, so O92 attacks from behind the bond. ", "r²SCAN+rVV10": 1.4, "HSE06-D3(BJ)": 1.53, "rev-vdW-DF2": 1.54, "RPBE": 2.27, "ωB97M-V": 1.6}, {"member": "CHF₃", "note": "Its own record lists a doubt. At its highest saddle the molecule is also losing an H, so that isn't the saddle of the named bond's plain splitting. Its path leads to CF₂ (near the surface, with no covalent bond to it) + F (on 2 Zr) + H (on 1 O), in a form 3.09 eV above the lowest product found in r²SCAN+rVV10. The barrier to that one wasn't calculated.", "r²SCAN+rVV10": 0.74, "HSE06-D3(BJ)": 0.86, "rev-vdW-DF2": 0.71, "RPBE": 1.0, "ωB97M-V": 0.82}, {"member": "CH₂F₂", "note": "Its own record lists a doubt. By intermediate 1, before the gas splits, the slab's own bonds have changed (Zr87–O92 formed, and Zr85–O92 parted). That is one of the two moves that lead to a lower form of the slab, though in r²SCAN+rVV10 it costs 0.1 to 0.2 eV by itself. The highest saddle comes before the splitting's own, which lies at -0.35 eV in r²SCAN+rVV10. At saddle 2 O92–C97 is 2.01 Å and the angle O92–C97–F100 is 168°, so O92 attacks from behind the bond. ", "r²SCAN+rVV10": 0.7, "HSE06-D3(BJ)": 0.9, "rev-vdW-DF2": 0.73, "RPBE": 1.13, "ωB97M-V": 0.86}, {"member": "CH₃Cl", "note": "By intermediate 1, before the gas splits, the slab's own bonds have changed (Zr87–O92 formed, and Zr85–O92 parted). That is one of the two moves that lead to a lower form of the slab, though in r²SCAN+rVV10 it costs 0.1 to 0.2 eV by itself. At the saddle O92–C97 is 2.08 Å and the angle O92–C97–Cl101 is 175°, so O92 attacks from behind the bond. ", "r²SCAN+rVV10": 0.69, "HSE06-D3(BJ)": 0.84, "rev-vdW-DF2": 0.73, "RPBE": 1.07, "ωB97M-V": 0.88}, {"member": "COF₂", "note": "A path with no barrier was found. The rise from the adsorbed complex is unknown. Its path starts after some of the surface's atoms have changed their bonds, whose barrier wasn't calculated."}, {"member": "ClF₃", "note": "No saddle was found. Its own record lists a doubt.", "r²SCAN+rVV10": 0.0}, {"member": "F₂", "note": "No saddle was found. Its own record lists a doubt.", "r²SCAN+rVV10": 0.0}, {"member": "NF₃", "note": "Its path leads to F (on 2 Zr) + NF₂ (near the surface, with no covalent bond to it), in a form 2.59 eV above the lowest product found in r²SCAN+rVV10. The barrier to that one wasn't calculated.", "r²SCAN+rVV10": 0.15, "HSE06-D3(BJ)": 0.51, "rev-vdW-DF2": 0.07, "RPBE": 0.43}, {"member": "PF₃", "r²SCAN+rVV10": 0.04, "HSE06-D3(BJ)": 0.04, "rev-vdW-DF2": 0.08, "RPBE": 0.33, "ωB97M-V": 0.07}, {"member": "SF₄", "note": "No saddle was found. Its own record lists a doubt.", "r²SCAN+rVV10": 0.0}, {"member": "SF₆", "note": "Its own record lists a doubt.", "r²SCAN+rVV10": 1.17, "HSE06-D3(BJ)": 1.56, "rev-vdW-DF2": 0.9, "RPBE": 1.32}, {"member": "SOCl₂", "note": "A path with no barrier was found. The rise from the adsorbed complex is unknown."}], "agreement": {"margin": 0.03, "all methods but RPBE": {"on_each_member's_sign": {"agree": 9, "disagree": 0}, "on_each_pair's_order": {"agree": 27, "disagree": 5, "too_close_to_tell": 4}}, "all methods": {"on_each_member's_sign": {"agree": 9, "disagree": 0}, "on_each_pair's_order": {"agree": 27, "disagree": 6, "too_close_to_tell": 3}}, "HSE06-D3(BJ) against r²SCAN+rVV10": {"on_each_member's_sign": {"agree": 9, "disagree": 0}, "on_each_pair's_order": {"agree": 28, "disagree": 4, "too_close_to_tell": 4}, "mean_difference": 0.167, "mean_absolute_difference_as_percent_of_the_mean_size": 29.3, "mean_absolute_difference_in_changes_between_members_as_percent_of_their_mean_size": 39.0}, "rev-vdW-DF2 against r²SCAN+rVV10": {"on_each_member's_sign": {"agree": 9, "disagree": 0}, "on_each_pair's_order": {"agree": 32, "disagree": 0, "too_close_to_tell": 4}, "mean_difference": -0.0133, "mean_absolute_difference_as_percent_of_the_mean_size": 11.7, "mean_absolute_difference_in_changes_between_members_as_percent_of_their_mean_size": 24.3}, "ωB97M-V against r²SCAN+rVV10": {"on_each_member's_sign": {"agree": 6, "disagree": 0}, "on_each_pair's_order": {"agree": 12, "disagree": 2, "too_close_to_tell": 1}, "mean_difference": 0.0617, "mean_absolute_difference_as_percent_of_the_mean_size": 23.6, "mean_absolute_difference_in_changes_between_members_as_percent_of_their_mean_size": 39.3}, "RPBE against r²SCAN+rVV10": {"on_each_member's_sign": {"agree": 9, "disagree": 0}, "on_each_pair's_order": {"agree": 29, "disagree": 5, "too_close_to_tell": 2}, "mean_difference": 0.352, "mean_absolute_difference_as_percent_of_the_mean_size": 54.5, "mean_absolute_difference_in_changes_between_members_as_percent_of_their_mean_size": 58.7}}}, {"quantity": "the saddle's energy from the gas, in eV", "methods_and_checks": ["Plane-wave PAW DFT on slabs in the DFT code, with no zero-point terms. A learned potential proposed the structures, r²SCAN+rVV10 converged them, and any other method is a single point on those. This sort of step hasn't been checked against measurements. Where 17 saddles from the same search were set against experiments, mostly for small molecules on silicon and metals, r²SCAN+rVV10's energy from the gas was off by 0.38 eV on average (70% of their mean size), and too low in 16. RPBE has no dispersion term, so can put a state that dispersion binds, as it does a large adsorbed molecule, far too high. The methods' agreement is therefore also counted without it."], "members": [{"member": "Br₂", "note": "Its own record lists a doubt. Its saddle is very loose, or another motion's. Its path starts after some of the surface's atoms have changed their bonds, whose barrier wasn't calculated.", "r²SCAN+rVV10": -1.41, "HSE06-D3(BJ)": -1.6, "rev-vdW-DF2": -1.03, "RPBE": 0.1, "ωB97M-V": -1.46}, {"member": "CCl₄", "note": "Its own record lists a doubt. Its saddle is very loose, or another motion's. Its path leads to CCl₃ (near the surface, with no covalent bond to it) + Cl (on 2 Zr), in a form 3.92 eV above the lowest product found in r²SCAN+rVV10. The barrier to that one wasn't calculated.", "r²SCAN+rVV10": 0.01, "HSE06-D3(BJ)": 0.26, "rev-vdW-DF2": 0.14, "RPBE": 1.21}, {"member": "CF₃I", "note": "By intermediate 1, before the gas splits, the slab's own bonds have changed (Zr87–O92 formed, and Zr85–O92 parted). That is one of the two moves that lead to a lower form of the slab, though in r²SCAN+rVV10 it costs 0.1 to 0.2 eV by itself. At the saddle O92–C97 is 2.04 Å and the angle O92–C97–I101 is 164°, so O92 attacks from behind the bond. ", "r²SCAN+rVV10": 0.66, "HSE06-D3(BJ)": 0.76, "rev-vdW-DF2": 0.99, "RPBE": 2.27, "ωB97M-V": 0.88}, {"member": "CHF₃", "note": "Its own record lists a doubt. At its highest saddle the molecule is also losing an H, so that isn't the saddle of the named bond's plain splitting. Its path leads to CF₂ (near the surface, with no covalent bond to it) + F (on 2 Zr) + H (on 1 O), in a form 3.09 eV above the lowest product found in r²SCAN+rVV10. The barrier to that one wasn't calculated.", "r²SCAN+rVV10": 0.09, "HSE06-D3(BJ)": 0.37, "rev-vdW-DF2": 0.25, "RPBE": 1.0, "ωB97M-V": 0.17}, {"member": "CH₂F₂", "note": "Its own record lists a doubt. Its saddle is very loose, or another motion's. By intermediate 1, before the gas splits, the slab's own bonds have changed (Zr87–O92 formed, and Zr85–O92 parted). That is one of the two moves that lead to a lower form of the slab, though in r²SCAN+rVV10 it costs 0.1 to 0.2 eV by itself. The highest saddle comes before the splitting's own, which lies at -0.35 eV in r²SCAN+rVV10. At saddle 2 O92–C97 is 2.01 Å and the angle O92–C97–F100 is 168°, so O92 attacks from behind the bond. ", "r²SCAN+rVV10": -0.25, "HSE06-D3(BJ)": -0.13, "rev-vdW-DF2": -0.08, "RPBE": 0.99, "ωB97M-V": -0.23}, {"member": "CH₃Cl", "note": "By intermediate 1, before the gas splits, the slab's own bonds have changed (Zr87–O92 formed, and Zr85–O92 parted). That is one of the two moves that lead to a lower form of the slab, though in r²SCAN+rVV10 it costs 0.1 to 0.2 eV by itself. At the saddle O92–C97 is 2.08 Å and the angle O92–C97–Cl101 is 175°, so O92 attacks from behind the bond. ", "r²SCAN+rVV10": -0.35, "HSE06-D3(BJ)": -0.35, "rev-vdW-DF2": -0.14, "RPBE": 0.85, "ωB97M-V": -0.18}, {"member": "COF₂", "note": "A path with no barrier was found. Its path starts after some of the surface's atoms have changed their bonds, whose barrier wasn't calculated."}, {"member": "ClF₃", "note": "A path with no barrier was found."}, {"member": "F₂", "note": "A path with no barrier was found."}, {"member": "NF₃", "note": "Its path leads to F (on 2 Zr) + NF₂ (near the surface, with no covalent bond to it), in a form 2.59 eV above the lowest product found in r²SCAN+rVV10. The barrier to that one wasn't calculated.", "r²SCAN+rVV10": -0.33, "HSE06-D3(BJ)": 0.28, "rev-vdW-DF2": -0.25, "RPBE": 0.43}, {"member": "PF₃", "r²SCAN+rVV10": -0.78, "HSE06-D3(BJ)": -0.7, "rev-vdW-DF2": -0.55, "RPBE": 0.33, "ωB97M-V": -0.73}, {"member": "SF₄", "note": "A path with no barrier was found."}, {"member": "SF₆", "note": "Its own record lists a doubt.", "r²SCAN+rVV10": 0.73, "HSE06-D3(BJ)": 1.21, "rev-vdW-DF2": 0.65, "RPBE": 1.32}, {"member": "SOCl₂", "note": "A path with no barrier was found."}], "agreement": {"margin": 0.03, "all methods but RPBE": {"on_each_member's_sign": {"agree": 7, "disagree": 1, "too_close_to_tell": 1}, "on_each_pair's_order": {"agree": 31, "disagree": 4, "too_close_to_tell": 1}}, "all methods": {"on_each_member's_sign": {"agree": 3, "disagree": 5, "too_close_to_tell": 1}, "on_each_pair's_order": {"agree": 29, "disagree": 5, "too_close_to_tell": 2}}, "HSE06-D3(BJ) against r²SCAN+rVV10": {"on_each_member's_sign": {"agree": 7, "disagree": 1, "too_close_to_tell": 1}, "on_each_pair's_order": {"agree": 33, "disagree": 1, "too_close_to_tell": 2}, "mean_difference": 0.192, "mean_absolute_difference_as_percent_of_the_mean_size": 45.8, "mean_absolute_difference_in_changes_between_members_as_percent_of_their_mean_size": 36.8}, "rev-vdW-DF2 against r²SCAN+rVV10": {"on_each_member's_sign": {"agree": 8, "disagree": 0, "too_close_to_tell": 1}, "on_each_pair's_order": {"agree": 34, "disagree": 1, "too_close_to_tell": 1}, "mean_difference": 0.179, "mean_absolute_difference_as_percent_of_the_mean_size": 38.4, "mean_absolute_difference_in_changes_between_members_as_percent_of_their_mean_size": 20.1}, "ωB97M-V against r²SCAN+rVV10": {"on_each_member's_sign": {"agree": 6, "disagree": 0}, "on_each_pair's_order": {"agree": 14, "disagree": 1}, "mean_difference": 0.0817, "mean_absolute_difference_as_percent_of_the_mean_size": 16.7, "mean_absolute_difference_in_changes_between_members_as_percent_of_their_mean_size": 14.0}, "RPBE against r²SCAN+rVV10": {"on_each_member's_sign": {"agree": 3, "disagree": 5, "too_close_to_tell": 1}, "on_each_pair's_order": {"agree": 32, "disagree": 2, "too_close_to_tell": 2}, "mean_difference": 1.13, "mean_absolute_difference_as_percent_of_the_mean_size": 219.7, "mean_absolute_difference_in_changes_between_members_as_percent_of_their_mean_size": 50.2}}}, {"quantity": "the reaction energy, in eV", "methods_and_checks": ["Plane-wave PAW DFT on slabs in the DFT code, with no zero-point terms. A learned potential proposed the structures, r²SCAN+rVV10 converged them, and any other method is a single point on those. This sort of step hasn't been checked against measurements. Where 17 saddles from the same search were set against experiments, mostly for small molecules on silicon and metals, r²SCAN+rVV10's energy from the gas was off by 0.38 eV on average (70% of their mean size), and too low in 16. RPBE has no dispersion term, so can put a state that dispersion binds, as it does a large adsorbed molecule, far too high. The methods' agreement is therefore also counted without it. A member's note names its product. In a plain one just one of the gas's bonds has parted, no halogen has taken the site of one of the surface's anions, and no two of those have bonded. A product that has reacted further can lie far lower, and so doesn't compare with plain ones."], "members": [{"member": "Br₂", "note": "Its own record lists a doubt. Its path starts after some of the surface's atoms have changed their bonds, whose barrier wasn't calculated. Its path ends as Br (on 1 O) + Br (on 2 Zr), with the surface's O68–Zr85 and Zr82–O93 formed, and O69–Zr85 and Zr81–O93 parted. It's to the lowest product found, which is at another bond or site than the path. The path's own is -1.61 eV in r²SCAN+rVV10. The lowest product also has Zr86–O89 formed, and Zr88–O89 parted, which its energy includes. The lowest product found is Br (on 1 O and 1 Zr) + Br (on 1 Zr).", "r²SCAN+rVV10": -1.92, "HSE06-D3(BJ)": -2.15, "rev-vdW-DF2": -1.53, "RPBE": -0.56, "ωB97M-V": -1.99}, {"member": "CCl₄", "note": "Its own record lists a doubt. Its path ends as CCl₃ (near the surface, with no covalent bond to it) + Cl (on 2 Zr), where the CCl₃ is held as a cation, with a Bader charge of +0.6. It's to the lowest product found, which is at another bond or site than the path. The path's own is -0.09 eV in r²SCAN+rVV10. The lowest product also has Zr87–O92 formed, and Zr85–O92 parted, which its energy includes. The lowest product found with no other bond of the gas parted is CCl₃ (on 1 O and 2 Zr) + Cl (on 1 Zr).", "r²SCAN+rVV10": -4.01, "HSE06-D3(BJ)": -4.24, "rev-vdW-DF2": -3.45, "RPBE": -1.99}, {"member": "CF₃I", "note": "Its path ends as CF₃ (on 1 O and 1 Zr) + I (on 2 Zr), with the surface's Zr87–O92 formed, and Zr85–O92 parted. It's to the lowest product found, which is at another bond or site than the path. The path's own is -2.98 eV in r²SCAN+rVV10. The lowest product also has O68–Zr85 and Zr87–O92 formed, and O69–Zr85 and Zr85–O93 parted, which its energy includes. The lowest product found with no other bond of the gas parted and the slab much as it was is another form of CF₃ (on 1 O and 1 Zr) + I (on 2 Zr). DFT also met a lower product, in which the slab has rebuilt, with its atoms moving by up to 2.5 Å, for a reaction energy of -3.69 eV in r²SCAN+rVV10.", "r²SCAN+rVV10": -3.4, "HSE06-D3(BJ)": -3.55, "rev-vdW-DF2": -2.84, "RPBE": -1.59, "ωB97M-V": -3.56}, {"member": "CHF₃", "note": "Its own record lists a doubt. At its highest saddle the molecule is also losing an H, so that isn't the saddle of the named bond's plain splitting. Its path ends as CF₂ (near the surface, with no covalent bond to it) + F (on 2 Zr) + H (on 1 O). It's to the lowest product found, which is at another bond or site than the path. The path's own is -0.37 eV in r²SCAN+rVV10. The lowest product also has Zr87–O92 formed, and Zr85–O92 parted, which its energy includes. The lowest product found with no other bond of the gas parted is CHF₂ (on 1 O and 1 Zr) + F (on 2 Zr).", "r²SCAN+rVV10": -3.45, "HSE06-D3(BJ)": -3.33, "rev-vdW-DF2": -3.02, "RPBE": -2.0, "ωB97M-V": -3.53}, {"member": "CH₂F₂", "note": "Its own record lists a doubt. Its path ends as CH₂F (on 1 O and 1 Zr) + F (on 2 Zr), with the surface's Zr87–O92 formed, and Zr85–O92 parted.", "r²SCAN+rVV10": -3.5, "HSE06-D3(BJ)": -3.4, "rev-vdW-DF2": -3.07, "RPBE": -2.07, "ωB97M-V": -3.59}, {"member": "CH₃Cl", "note": "Its path ends as CH₃ (on 1 O) + Cl (on 1 Zr), with the surface's Zr87–O92 formed, and Zr85–O92 parted. It's to the lowest product found, which is at another bond or site than the path. The path's own is -2.65 eV in r²SCAN+rVV10. The lowest product also has Zr87–O92 formed, and Zr85–O92 parted, which its energy includes. The lowest product found with no other bond of the gas parted is another form of CH₃ (on 1 O) + Cl (on 1 Zr).", "r²SCAN+rVV10": -2.72, "HSE06-D3(BJ)": -2.95, "rev-vdW-DF2": -2.39, "RPBE": -1.55, "ωB97M-V": -2.85}, {"member": "COF₂", "note": "Its own record lists a doubt. Its path starts after some of the surface's atoms have changed their bonds, whose barrier wasn't calculated. Its path ends as COF (on 1 O and 1 Zr) + F (on 2 Zr), with the surface's Zr58–O79 and Zr86–O89 formed, and Zr88–O89 parted. It's to the lowest product found, which is at another bond or site than the path. The path's own is -3.76 eV in r²SCAN+rVV10. The lowest product also has Zr81–O89 parted, which its energy includes. The lowest product found with no other bond of the gas parted is COF (on 2 O and 2 Zr) + F (on 2 Zr).", "r²SCAN+rVV10": -4.41, "HSE06-D3(BJ)": -4.47, "rev-vdW-DF2": -3.86, "RPBE": -2.64, "ωB97M-V": -4.58}, {"member": "ClF₃", "note": "Its own record lists a doubt. Its path ends as ClF (near the surface, with no covalent bond to it) + 2 F (each on 2 Zr), with the surface's O67–Zr86 and O70–O94 formed. It's to the lowest product found, which is at another bond or site than the path. The lowest product also has Zr87–O92 formed, and Zr85–O92 parted, which its energy includes. The lowest product found with no other bond of the gas parted, no halogen in an anion's site and no new bond between anions is ClF₂ (on 1 O and 2 Zr) + F (on 2 Zr).", "r²SCAN+rVV10": -4.8, "HSE06-D3(BJ)": -4.73, "rev-vdW-DF2": -4.19, "RPBE": -2.93, "ωB97M-V": -4.9}, {"member": "F₂", "note": "Its own record lists a doubt. Its path ends as 2 F (each on 2 Zr), with the surface's Zr81–O94 and O89–O94 formed, and Zr82–O94 parted, where F97 has taken O94's site. That has reacted further, for -6.22 eV in r²SCAN+rVV10, and the value is to the lowest product found that hasn't. The lowest product found with no halogen in an anion's site and no new bond between anions is another form of 2 F (each on 2 Zr), which leaves two unpaired electrons on the surface's anions.", "r²SCAN+rVV10": -5.4, "HSE06-D3(BJ)": -5.07, "rev-vdW-DF2": -4.56, "RPBE": -3.63, "ωB97M-V": -5.21}, {"member": "NF₃", "note": "Its path ends as F (on 2 Zr) + NF₂ (near the surface, with no covalent bond to it). It's to the lowest product found, which is at another bond or site than the path. The path's own is -1.15 eV in r²SCAN+rVV10. The lowest product also has Zr87–O92 formed, and Zr85–O92 parted, which its energy includes. The lowest product found with no other bond of the gas parted is F (on 2 Zr) + NF₂ (on 1 O and 1 Zr). At another site the product's fragments didn't hold, but parted further as DFT relaxed them, for a reaction energy of -4.87 eV in r²SCAN+rVV10.", "r²SCAN+rVV10": -3.74, "HSE06-D3(BJ)": -3.73, "rev-vdW-DF2": -3.34, "RPBE": -2.39}, {"member": "PF₃", "note": "Its path ends as F (on 2 Zr) + PF₂ (on 1 O and 1 Zr), with the surface's Zr82–O90 parted. It's to the lowest product found, which is at another bond or site than the path. The path's own is -3.16 eV in r²SCAN+rVV10. The lowest product also has O68–Zr85 and Zr82–O93 formed, and Zr81–O93 parted, which its energy includes. r²SCAN+rVV10 chose that product, and in RPBE the record's other one is lower. The lowest product found with no other bond of the gas parted is another form of F (on 2 Zr) + PF₂ (on 1 O and 1 Zr).", "r²SCAN+rVV10": -3.34, "HSE06-D3(BJ)": -3.33, "rev-vdW-DF2": -2.88, "RPBE": -1.71, "ωB97M-V": -3.46}, {"member": "SF₄", "note": "Its own record lists a doubt. Its path ends as 2 F (each on 2 Zr) + SF₂ (on 1 O), with the surface's Zr81–O89 parted. That has reacted further, for -5.17 eV in r²SCAN+rVV10, and the value is to the lowest product found that hasn't. The lowest product also has O68–Zr85 formed, which its energy includes. The lowest product found with no other bond of the gas parted is F (on 2 Zr) + SF₃ (on 1 O and 2 Zr).", "r²SCAN+rVV10": -4.02, "HSE06-D3(BJ)": -3.89, "rev-vdW-DF2": -3.49, "RPBE": -2.26, "ωB97M-V": -4.07}, {"member": "SF₆", "note": "Its own record lists a doubt. Its path ends as F (on 2 Zr) + SF₅ (on 1 O and 1 Zr). It's to the lowest product found, which is at another bond or site than the path. The path's own is -3.29 eV in r²SCAN+rVV10. The lowest product also has Zr87–O92 formed, and Zr85–O92 parted, which its energy includes. The lowest product found with no other bond of the gas parted is F (on 2 Zr) + SF₅ (on 1 O and 2 Zr).", "r²SCAN+rVV10": -3.4, "HSE06-D3(BJ)": -3.31, "rev-vdW-DF2": -2.94, "RPBE": -1.65}, {"member": "SOCl₂", "note": "Its path ends as Cl (on 2 Zr) + SOCl (on 1 O and 2 Zr), with the surface's Zr85–O92 parted. It's to the lowest product found, which is at another bond or site than the path. The path's own is -3.37 eV in r²SCAN+rVV10. The lowest product also has O68–Zr85 and Zr87–O92 formed, and O69–Zr85 and Zr85–O93 parted, which its energy includes. The lowest product found with no other bond of the gas parted and the slab much as it was is another form of Cl (on 2 Zr) + SOCl (on 1 O and 2 Zr). DFT also met a lower product, in which the slab has rebuilt, with its atoms moving by up to 2.0 Å, for a reaction energy of -4.10 eV in r²SCAN+rVV10.", "r²SCAN+rVV10": -3.82, "HSE06-D3(BJ)": -3.98, "rev-vdW-DF2": -3.21, "RPBE": -1.68, "ωB97M-V": -4.1}], "agreement": {"margin": 0.03, "all methods but RPBE": {"on_each_member's_sign": {"agree": 14, "disagree": 0}, "on_each_pair's_order": {"agree": 81, "disagree": 7, "too_close_to_tell": 3}}, "all methods": {"on_each_member's_sign": {"agree": 14, "disagree": 0}, "on_each_pair's_order": {"agree": 73, "disagree": 13, "too_close_to_tell": 5}}, "HSE06-D3(BJ) against r²SCAN+rVV10": {"on_each_member's_sign": {"agree": 14, "disagree": 0}, "on_each_pair's_order": {"agree": 83, "disagree": 3, "too_close_to_tell": 5}, "mean_difference": -0.0143, "mean_absolute_difference_as_percent_of_the_mean_size": 3.7, "mean_absolute_difference_in_changes_between_members_as_percent_of_their_mean_size": 20.6}, "rev-vdW-DF2 against r²SCAN+rVV10": {"on_each_member's_sign": {"agree": 14, "disagree": 0}, "on_each_pair's_order": {"agree": 87, "disagree": 2, "too_close_to_tell": 2}, "mean_difference": 0.511, "mean_absolute_difference_as_percent_of_the_mean_size": 13.8, "mean_absolute_difference_in_changes_between_members_as_percent_of_their_mean_size": 14.8}, "ωB97M-V against r²SCAN+rVV10": {"on_each_member's_sign": {"agree": 11, "disagree": 0}, "on_each_pair's_order": {"agree": 52, "disagree": 0, "too_close_to_tell": 3}, "mean_difference": -0.0964, "mean_absolute_difference_as_percent_of_the_mean_size": 3.5, "mean_absolute_difference_in_changes_between_members_as_percent_of_their_mean_size": 10.6}, "RPBE against r²SCAN+rVV10": {"on_each_member's_sign": {"agree": 14, "disagree": 0}, "on_each_pair's_order": {"agree": 78, "disagree": 8, "too_close_to_tell": 5}, "mean_difference": 1.66, "mean_absolute_difference_as_percent_of_the_mean_size": 44.8, "mean_absolute_difference_in_changes_between_members_as_percent_of_their_mean_size": 33.8}}}, {"quantity": "the adsorption energy, in eV", "methods_and_checks": ["Plane-wave PAW DFT on slabs in the DFT code, with no zero-point terms. A learned potential proposed the structures, r²SCAN+rVV10 converged them, and any other method is a single point on those. This sort of step hasn't been checked against measurements. Where 17 saddles from the same search were set against experiments, mostly for small molecules on silicon and metals, r²SCAN+rVV10's energy from the gas was off by 0.38 eV on average (70% of their mean size), and too low in 16. RPBE has no dispersion term, so can put a state that dispersion binds, as it does a large adsorbed molecule, far too high. The methods' agreement is therefore also counted without it."], "members": [{"member": "CCl₄", "note": "Its own record lists a doubt.", "r²SCAN+rVV10": -0.64, "HSE06-D3(BJ)": -0.67, "rev-vdW-DF2": -0.48, "RPBE": 0.36}, {"member": "CF₃I", "r²SCAN+rVV10": -0.74, "HSE06-D3(BJ)": -0.78, "rev-vdW-DF2": -0.56, "RPBE": 0.2, "ωB97M-V": -0.71}, {"member": "CHF₃", "note": "Its own record lists a doubt. At its highest saddle the molecule is also losing an H, so that isn't the saddle of the named bond's plain splitting.", "r²SCAN+rVV10": -0.65, "HSE06-D3(BJ)": -0.5, "rev-vdW-DF2": -0.45, "RPBE": 0.14, "ωB97M-V": -0.64}, {"member": "CH₂F₂", "note": "Its own record lists a doubt. In intermediate 1 the slab's own bonds have already changed (Zr87–O92 formed, and Zr85–O92 parted), so this value includes that change. The lowest state found without it lies at -0.76 eV in r²SCAN+rVV10, against -1.05 eV.", "r²SCAN+rVV10": -1.05, "HSE06-D3(BJ)": -1.03, "rev-vdW-DF2": -0.8, "RPBE": -0.14, "ωB97M-V": -1.09}, {"member": "CH₃Cl", "note": "In intermediate 1 the slab's own bonds have already changed (Zr87–O92 formed, and Zr85–O92 parted), so this value includes that change. The lowest state found without it lies at -0.87 eV in r²SCAN+rVV10, against -1.04 eV.", "r²SCAN+rVV10": -1.04, "HSE06-D3(BJ)": -1.19, "rev-vdW-DF2": -0.87, "RPBE": -0.22, "ωB97M-V": -1.05}, {"member": "COF₂", "note": "Its own record lists a doubt. Its path starts after some of the surface's atoms have changed their bonds, whose barrier wasn't calculated.", "r²SCAN+rVV10": -0.71, "HSE06-D3(BJ)": -0.56, "rev-vdW-DF2": -0.49, "RPBE": 0.14, "ωB97M-V": -0.7}, {"member": "NF₃", "r²SCAN+rVV10": -0.48, "HSE06-D3(BJ)": -0.23, "rev-vdW-DF2": -0.31, "RPBE": 0.23}, {"member": "PF₃", "r²SCAN+rVV10": -0.82, "HSE06-D3(BJ)": -0.75, "rev-vdW-DF2": -0.63, "RPBE": 0.17, "ωB97M-V": -0.81}, {"member": "SF₆", "note": "Its own record lists a doubt.", "r²SCAN+rVV10": -0.44, "HSE06-D3(BJ)": -0.35, "rev-vdW-DF2": -0.24, "RPBE": 0.38}, {"member": "SOCl₂", "r²SCAN+rVV10": -1.38, "HSE06-D3(BJ)": -1.44, "rev-vdW-DF2": -1.15, "RPBE": 0.0, "ωB97M-V": -1.39}], "agreement": {"margin": 0.03, "all methods but RPBE": {"on_each_member's_sign": {"agree": 10, "disagree": 0}, "on_each_pair's_order": {"agree": 39, "disagree": 3, "too_close_to_tell": 3}}, "all methods": {"on_each_member's_sign": {"agree": 2, "disagree": 7, "too_close_to_tell": 1}, "on_each_pair's_order": {"agree": 30, "disagree": 9, "too_close_to_tell": 6}}, "HSE06-D3(BJ) against r²SCAN+rVV10": {"on_each_member's_sign": {"agree": 10, "disagree": 0}, "on_each_pair's_order": {"agree": 39, "disagree": 2, "too_close_to_tell": 4}, "mean_difference": 0.045, "mean_absolute_difference_as_percent_of_the_mean_size": 12.7, "mean_absolute_difference_in_changes_between_members_as_percent_of_their_mean_size": 42.9}, "rev-vdW-DF2 against r²SCAN+rVV10": {"on_each_member's_sign": {"agree": 10, "disagree": 0}, "on_each_pair's_order": {"agree": 41, "disagree": 0, "too_close_to_tell": 4}, "mean_difference": 0.197, "mean_absolute_difference_as_percent_of_the_mean_size": 24.8, "mean_absolute_difference_in_changes_between_members_as_percent_of_their_mean_size": 10.3}, "ωB97M-V against r²SCAN+rVV10": {"on_each_member's_sign": {"agree": 7, "disagree": 0}, "on_each_pair's_order": {"agree": 19, "disagree": 0, "too_close_to_tell": 2}, "mean_difference": 0.0, "mean_absolute_difference_as_percent_of_the_mean_size": 1.9, "mean_absolute_difference_in_changes_between_members_as_percent_of_their_mean_size": 8.5}, "RPBE against r²SCAN+rVV10": {"on_each_member's_sign": {"agree": 2, "disagree": 7, "too_close_to_tell": 1}, "on_each_pair's_order": {"agree": 32, "disagree": 4, "too_close_to_tell": 9}, "mean_difference": 0.921, "mean_absolute_difference_as_percent_of_the_mean_size": 115.8, "mean_absolute_difference_in_changes_between_members_as_percent_of_their_mean_size": 58.5}}}]}